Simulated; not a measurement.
{"material": "amorphous AlYO₃ on 4H-SiC", "family": "amorphous insulators on GaN and silicon carbide", "design": {"channel": "4H-SiC", "host": "Y", "guest": "Al", "share": 0.5, "nitrogen": 0}, "what": "one cell of amorphous AlYO₃", "formula": "Al22Y22O66", "method": "Quenched from the melt with the learned potential PET-MAD, which also gave the vibrations, and relaxed with its cell in r²SCAN (our DFT code). The gap with vibrations is from one snapshot, so its difference from the gap at rest is noisy. A gap is at Γ. It passes over one filled level for every 20 anions, and up to as many empty ones that are spread over fewer than ten atoms. The optical permittivity is from r²SCAN in VASP.", "check_against_measurements": {"summary": "Barriers for holes were compared with 18 photoemission values from three groups, mostly of simple oxides on GaN. A change of insulator within one group's values was 0.63 eV off, against 1.03 eV for predicting no change, but among the metal oxides alone it was hardly better than predicting no change. Barriers for electrons failed the same check (1.6 eV off, no better than no change), and oxynitrides, the interface's own dipole and the other properties are unchecked.", "properties": {"barrier for holes": {"bar": "missed, with an error in a change of 0.63 eV, where 0.5 was allowed and predicting no change gives 1.03", "least_change_taken_as_resolved": "0.65 eV"}}, "failed": {"barrier for electrons": "an error in a change of 1.63 eV, against a bar of 0.50 and 1.60 for predicting no change"}}, "known_limit": "Against 12 measured cases on GaN and SiC, ten of this method's conduction edges were within about 0.8 eV, as often high as low. MgO's was about 3 eV too low, and that of an oxide of Al and Ti 1.5 eV too high. So a change in the barrier for electrons between insulators was no better than predicting none.", "caveats": ["By our own rule, a cell is partly crystallised if its cations' strongest Bragg peak is over half a perfect crystal's. Glassy ones have 0.15 to 0.4 of it, and some lie between.", "The hybrid's gaps of these glasses can miss those of real films by about 2 eV either way. Silica's is 9.9 eV against a measured 8.9 (Afanas'ev and Stesmans, 2000), and MgO's barriers on GaN are 2.3 eV for holes and 0.1 for electrons, against a measured 1.2 and 2.8 (Supardan and colleagues, 2019)."], "quench_ps": 13.8, "partly_crystallised": false, "density_g_cm3": 4.216, "optical_permittivity_zz": 3.293, "gap_ev": {"r2scan": 4.418, "hse06": 5.435, "dielectric_dependent_pbe0": 6.674, "dielectric_dependent_pbe0_with_vibrations": 6.559}, "cations": {"Al": {"anions_around": 4.5, "median_bond_angstrom": 1.802}, "Y": {"anions_around": 6.5, "median_bond_angstrom": 2.312}}, "largest_force_left_ev_angstrom": 0.057, "structure_from_learned_potential": {"lattice_angstrom": [[11.259, 0.0, 0.0], [0.0, 11.259, 0.0], [0.0, 0.0, 11.259]], "sites_fractional": [["O", 0.1053, 0.8496, 0.4621], ["O", 0.8173, 0.3859, 0.1896], ["O", 0.0804, 0.5964, 0.4277], ["Y", 0.7418, 0.2321, 0.0479], ["O", 0.4668, 0.7083, 0.6565], ["Al", 0.6093, 0.4658, 0.8657], ["O", 0.0072, 0.4734, 0.6544], ["O", 0.7714, 0.028, 0.6456], ["O", 0.944, 0.3155, 0.9972], ["Y", 0.852, 0.2038, 0.6205], ["O", 0.2993, 0.7146, 0.8602], ["Al", 0.209, 0.8019, 0.5863], ["O", 0.3152, 0.7611, 0.4727], ["O", 0.7061, 0.3241, 0.5537], ["Al", 0.5601, 0.5979, 0.3123], ["O", 0.4865, 0.8424, 0.2807], ["Al", 0.9658, 0.3673, 0.145], ["Y", 0.4041, 0.8732, 0.779], ["Al", 0.5822, 0.9081, 0.3817], ["Al", 0.2913, 0.2626, 0.8402], ["Al", 0.0056, 0.2177, 0.8901], ["O", 0.4606, 0.2349, 0.4237], ["O", 0.1588, 0.2449, 0.9243], ["Al", 0.1411, 0.7428, 0.8431], ["O", 0.9746, 0.066, 0.9026], ["O", 0.0439, 0.2786, 0.2433], ["O", 0.3893, 0.5738, 0.3509], ["O", 0.1995, 0.6474, 0.6423], ["O", 0.7439, 0.9042, 0.3906], ["O", 0.9709, 0.2824, 0.4829], ["O", 0.7434, 0.5363, 0.8933], ["Al", 0.7589, 0.0307, 0.2785], ["O", 0.4022, 0.2716, 0.9461], ["O", 0.1558, 0.7082, 0.2434], ["O", 0.2678, 0.0213, 0.3872], ["O", 0.0538, 0.6149, 0.888], ["Y", 0.1299, 0.0353, 0.7392], ["Y", 0.5238, 0.9575, 0.1145], ["Y", 0.8708, 0.5685, 0.7537], ["O", 0.6244, 0.0829, 0.9885], ["Y", 0.2938, 0.8458, 0.3007], ["O", 0.9527, 0.8168, 0.2205], ["O", 0.5335, 0.969, 0.5162], ["O", 0.2902, 0.5143, 0.061], ["O", 0.8383, 0.0956, 0.1555], ["Y", 0.5427, 0.1961, 0.8346], ["O", 0.1602, 0.0195, 0.1184], ["Al", 0.501, 0.1739, 0.2822], ["Y", 0.3624, 0.5545, 0.7389], ["O", 0.246, 0.4028, 0.7794], ["O", 0.3468, 0.8522, 0.0901], ["O", 0.1113, 0.8278, 0.9805], ["O", 0.7263, 0.8843, 0.177], ["Y", 0.8846, 0.861, 0.5569], ["Al", 0.2317, 0.9278, 0.0154], ["O", 0.0518, 0.4959, 0.1314], ["Y", 0.9698, 0.9749, 0.0835], ["Al", 0.7999, 0.7775, 0.2888], ["Al", 0.9634, 0.196, 0.3548], ["O", 0.5658, 0.6928, 0.4511], ["O", 0.3364, 0.3457, 0.2566], ["O", 0.8285, 0.6789, 0.0644], ["Y", 0.4173, 0.6714, 0.0296], ["Y", 0.7168, 0.3311, 0.3578], ["O", 0.2534, 0.3998, 0.4614], ["Y", 0.4444, 0.3805, 0.0992], ["O", 0.5621, 0.9981, 0.7611], ["O", 0.6893, 0.5598, 0.642], ["O", 0.7592, 0.2072, 0.8329], ["Y", 0.2188, 0.1554, 0.2428], ["Al", 0.4168, 0.6474, 0.4938], ["O", 0.9466, 0.6984, 0.6415], ["O", 0.571, 0.4501, 0.3783], ["Al", 0.6165, 0.6905, 0.602], ["O", 0.486, 0.5565, 0.89], ["O", 0.8108, 0.1522, 0.3736], ["O", 0.9996, 0.0169, 0.584], ["Al", 0.0582, 0.602, 0.5821], ["Al", 0.7362, 0.8031, 0.0402], ["Y", 0.3733, 0.0978, 0.5467], ["Al", 0.6359, 0.9559, 0.6299], ["Al", 0.0399, 0.7381, 0.3566], ["Al", 0.4075, 0.3972, 0.4083], ["O", 0.5621, 0.3771, 0.7462], ["O", 0.115, 0.8415, 0.7263], ["O", 0.2812, 0.9836, 0.8807], ["Y", 0.2036, 0.5099, 0.2941], ["Al", 0.1166, 0.02, 0.4704], ["O", 0.5287, 0.5594, 0.1534], ["O", 0.7066, 0.6481, 0.2667], ["Y", 0.1473, 0.4513, 0.9528], ["O", 0.4528, 0.4922, 0.5629], ["O", 0.1841, 0.139, 0.5648], ["O", 0.5995, 0.0479, 0.2927], ["O", 0.5834, 0.7961, 0.0002], ["Al", 0.6032, 0.4316, 0.6029], ["Y", 0.0197, 0.6861, 0.0858], ["O", 0.0127, 0.2299, 0.7348], ["O", 0.6994, 0.8133, 0.6404], ["O", 0.295, 0.9319, 0.6349], ["Y", 0.7174, 0.5326, 0.0983], ["O", 0.8918, 0.7345, 0.4104], ["O", 0.3637, 0.1797, 0.729], ["Y", 0.1281, 0.3297, 0.5921], ["Y", 0.7665, 0.0173, 0.8489], ["O", 0.5996, 0.269, 0.2075], ["O", 0.05, 0.0708, 0.3397], ["O", 0.4006, 0.1074, 0.184], ["O", 0.6186, 0.3718, 0.9923], ["O", 0.8379, 0.8835, 0.9584]]}, "structure_after_r2scan": {"lattice_angstrom": [[11.235, 0.014, -0.234], [0.014, 11.458, -0.171], [-0.234, -0.171, 11.039]], "sites_fractional": [["O", 0.1227, 0.8595, 0.4537], ["O", 0.831, 0.384, 0.172], ["O", 0.0779, 0.6134, 0.4233], ["Y", 0.736, 0.2329, 0.0566], ["O", 0.469, 0.6918, 0.6589], ["Al", 0.6114, 0.4522, 0.865], ["O", 0.0045, 0.4724, 0.6298], ["O", 0.776, 0.0167, 0.6627], ["O", 0.9992, 0.3489, 0.9715], ["Y", 0.8477, 0.1773, 0.5929], ["O", 0.3034, 0.7041, 0.8612], ["Al", 0.2165, 0.7992, 0.5809], ["O", 0.3123, 0.7383, 0.4671], ["O", 0.7106, 0.3134, 0.5599], ["Al", 0.5853, 0.5927, 0.3244], ["O", 0.4851, 0.8417, 0.2811], ["Al", 0.9808, 0.3744, 0.1294], ["Y", 0.4283, 0.8545, 0.7913], ["Al", 0.5806, 0.9099, 0.3846], ["Al", 0.2795, 0.2603, 0.8291], ["Al", 0.0021, 0.2232, 0.8748], ["O", 0.4484, 0.2426, 0.429], ["O", 0.1542, 0.1823, 0.8669], ["Al", 0.1433, 0.733, 0.8184], ["O", 0.9275, 0.1124, 0.946], ["O", 0.042, 0.2602, 0.2107], ["O", 0.4011, 0.5492, 0.349], ["O", 0.1901, 0.6557, 0.6547], ["O", 0.739, 0.9054, 0.4001], ["O", 0.9564, 0.2868, 0.441], ["O", 0.7553, 0.502, 0.8972], ["Al", 0.7506, 0.0279, 0.2898], ["O", 0.3752, 0.2894, 0.9522], ["O", 0.1522, 0.719, 0.2369], ["O", 0.2718, 0.0251, 0.3812], ["O", 0.0571, 0.6132, 0.8812], ["Y", 0.1693, 0.0299, 0.7343], ["Y", 0.5119, 0.9627, 0.1172], ["Y", 0.8722, 0.5413, 0.751], ["O", 0.6146, 0.0858, 0.0076], ["Y", 0.2924, 0.8472, 0.3023], ["O", 0.9472, 0.8189, 0.2227], ["O", 0.5344, 0.9681, 0.5212], ["O", 0.2968, 0.5282, 0.0773], ["O", 0.8422, 0.1075, 0.1856], ["Y", 0.5294, 0.1995, 0.8499], ["O", 0.1654, 0.0177, 0.1074], ["Al", 0.5077, 0.1824, 0.2906], ["Y", 0.3718, 0.5387, 0.74], ["O", 0.2332, 0.3988, 0.7763], ["O", 0.342, 0.8454, 0.0969], ["O", 0.1096, 0.8256, 0.9624], ["O", 0.7223, 0.892, 0.1812], ["Y", 0.8974, 0.8583, 0.5915], ["Al", 0.2314, 0.9162, 0.0097], ["O", 0.0542, 0.5099, 0.1364], ["Y", 0.9719, 0.9907, 0.0968], ["Al", 0.8024, 0.7874, 0.2998], ["Al", 0.9472, 0.1811, 0.3156], ["O", 0.5672, 0.6905, 0.4558], ["O", 0.3197, 0.3448, 0.2569], ["O", 0.8175, 0.6857, 0.0483], ["Y", 0.4232, 0.6714, 0.0376], ["Y", 0.7511, 0.3411, 0.3701], ["O", 0.2293, 0.4091, 0.4609], ["Y", 0.4417, 0.3878, 0.1128], ["O", 0.5625, 0.9991, 0.7672], ["O", 0.6878, 0.5527, 0.6497], ["O", 0.7244, 0.2134, 0.8509], ["Y", 0.2225, 0.1583, 0.237], ["Al", 0.4221, 0.6342, 0.4914], ["O", 0.9416, 0.6862, 0.6585], ["O", 0.6225, 0.468, 0.4126], ["Al", 0.6209, 0.684, 0.6103], ["O", 0.4986, 0.5563, 0.896], ["O", 0.803, 0.1419, 0.3924], ["O", 0.9966, 0.0228, 0.5715], ["Al", 0.0522, 0.6048, 0.5785], ["Al", 0.7323, 0.8139, 0.0379], ["Y", 0.3791, 0.0939, 0.5452], ["Al", 0.6378, 0.9497, 0.6391], ["Al", 0.0403, 0.7517, 0.354], ["Al", 0.3782, 0.3915, 0.4147], ["O", 0.5475, 0.3777, 0.7375], ["O", 0.1089, 0.8482, 0.7125], ["O", 0.3043, 0.9659, 0.8852], ["Y", 0.2016, 0.5289, 0.2894], ["Al", 0.1121, 0.0222, 0.4606], ["O", 0.5427, 0.5591, 0.1634], ["O", 0.7232, 0.6538, 0.2726], ["Y", 0.1559, 0.4681, 0.9511], ["O", 0.4449, 0.4807, 0.5557], ["O", 0.1861, 0.1358, 0.5604], ["O", 0.5925, 0.0494, 0.3006], ["O", 0.5768, 0.8104, 0.9864], ["Al", 0.6048, 0.4265, 0.5865], ["Y", 0.0129, 0.6979, 0.0728], ["O", 0.9764, 0.2503, 0.7219], ["O", 0.6967, 0.8089, 0.6553], ["O", 0.311, 0.9203, 0.6372], ["Y", 0.7252, 0.5349, 0.0969], ["O", 0.9014, 0.7571, 0.4258], ["O", 0.3611, 0.1724, 0.7297], ["Y", 0.1057, 0.3235, 0.5757], ["Y", 0.7567, 0.0297, 0.8635], ["O", 0.6078, 0.2788, 0.2284], ["O", 0.0471, 0.065, 0.3217], ["O", 0.4053, 0.1219, 0.1818], ["O", 0.6044, 0.3652, 0.9975], ["O", 0.8396, 0.8961, 0.9695]]}, "run_times": ["r²SCAN and HSE06 on the channel's crystal in our DFT code (8 atoms): 8 s on 16 vCPUs (Intel Xeon).", "melt, quench and vibrations of the glass with PET-MAD, 6 runs (110 atoms): 1,494 to 2,301 s each on 4 vCPUs (AMD EPYC).", "r²SCAN relaxation of the glass in our DFT code, 6 runs (110 atoms): 90 to 662 s each on 16 vCPUs (AMD EPYC, Intel Xeon).", "levels of the glass in our DFT code, once with HSE06 and twice with dielectric-dependent PBE0, 6 runs (110 atoms): 173 to 328 s each on 16 vCPUs (AMD EPYC, Intel Xeon).", "melt and quench of the insulator on the channel with PET-MAD, 10 runs (280 atoms): 1,130 to 1,272 s each on 16 vCPUs (AMD EPYC).", "r²SCAN relaxation of the stack in our DFT code, 10 runs (376 atoms): 143 to 517 s each on 16 vCPUs (AMD EPYC, Intel Xeon)."]}